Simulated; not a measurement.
{"formula": "MgCr2O2(PO4)2", "space_group": "Fddd", "property": "relaxed structure and formation energy", "method": {"name": "r²SCAN+U (U = 1 eV on Cr)", "program": "dft", "known_error": "On oxides and halides with a U in our tests, it missed measured formation enthalpies by 0.03 eV per atom and volumes by 1% on average. Its competing phases and elements may have used any of our builds. Put on one zero, their energies agreed within 0.13 meV per atom in nine of ten, but about one magnetic run in fifty ended in another state."}, "notes": ["A learned potential took the relaxation's first steps, and DFT finished it. No distortion of lower symmetry was looked for, except any that an order of spins or orbitals brings, so the crystal may be unstable against one.", "The hull is built from a list of measured and predicted phases of these elements, in the same method. Most of those were relaxed by a learned potential and then loosely by DFT, which in a few left the potential's cell as it was.", "The energies of the metals with a U, and of O₂, F₂ and Cl₂, each have a shift that is fitted to measured formation enthalpies.", "The states at the Fermi level are averaged over about 0.1 eV.", "A label such as O1 counts that element's sites, in the structure's order.", "The formation energy is relative to hcp Mg, Cr's fitted energy, black P (measured enthalpies usually start from red P or else from white P, which lies higher) and O₂'s fitted energy.", "r²SCAN+U can choose the wrong magnetic order, or give one to a crystal that really has none."], "caution": "Some of these results are doubtful; see the notes after them.", "structure": {"origin_choice": 2, "cell": {"a": 7.047, "b": 11.063, "c": 15.775}, "sites": [["Mg", "8a", 0.125, 0.125, 0.125], ["Cr", "16d", 0.5, 0.5, 0.5], ["P", "16g", 0.125, 0.125, 0.3334], ["O", "16g", 0.125, 0.125, 0.5432], ["O", "32h", 0.0469, 0.3647, 0.5251], ["O", "32h", 0.098, 0.0124, 0.8595]], "relaxed_in": "r²SCAN+U (U = 1 eV on Cr)", "before_relaxation": {"source": "a calculated one from the Materials Project", "space_group": "Fddd", "origin_choice": 2, "cell": {"a": 7.152, "b": 11.302, "c": 15.872}, "sites": [["Mg", "8a", 0.125, 0.125, 0.125], ["Cr", "16d", 0.5, 0.5, 0.5], ["P", "16g", 0.125, 0.125, 0.3327], ["O", "16g", 0.125, 0.125, 0.5454], ["O", "32h", 0.045, 0.3634, 0.5237], ["O", "32h", 0.0956, 0.0139, 0.8601]]}}, "values": {"formation_energy_eV_per_atom": -2.373, "energy_above_hull_meV_per_atom": 83, "band_gap_eV": 0.0, "states_at_fermi_level_per_eV_per_atom": 0.09, "unenhanced_sommerfeld_coefficient_mJ_per_K2_per_mol_of_atoms": 0.21, "density_g_per_cm3": 3.78, "volume_Å3_per_atom": 10.25, "magnetic_order": "ferromagnetic", "kind_of_order_is_decided_in_this_method": false, "net_moment_μB_per_formula_unit": 4.0, "dimensions_of_bonding": 3, "is_polar": false, "nearest_neighbours_Å": {"P–O": 1.53, "Cr–O": 1.78, "Mg–O": 2.2}, "neighbours": {"Mg": "8 O (4 at 2.20 and 4 at 2.66 Å)", "Cr": "6 O (2 at 1.78, 2 at 1.95 and 2 at 2.04 Å) [CrO₆ octahedron, uneven bonds, angles 80 to 100°]", "P": "4 O (2 at 1.53 and 2 at 1.55 Å)", "O1": "2 Cr at 1.78 Å (135° apart)", "O2": "1 P at 1.53 Å, 1 Cr at 1.95 Å (P–O–Cr 139°) and 1 Mg at 2.66 Å", "O3": "1 P at 1.55 Å, 1 Cr at 2.04 Å and 1 Mg at 2.20 Å"}, "shortest_distances_of_other_pairs_Å": {"Cr–Cr": 3.28, "Mg–Cr": 3.58}, "lowest_mixture_of_other_formulas": [{"formula": "CrPO4", "space_group": "Imma", "share_of_atoms": 0.4, "formation_energy_eV_per_atom": -2.47, "structure_is_from": "the Materials Project"}, {"formula": "Mg2P2O7", "space_group": "P2_1/c", "share_of_atoms": 0.367, "formation_energy_eV_per_atom": -2.866, "structure_is_from": "the Materials Project"}, {"formula": "Cr5O12", "space_group": "Pbcn", "share_of_atoms": 0.227, "formation_energy_eV_per_atom": -1.84, "structure_is_from": "the Materials Project"}, {"formula": "O2", "share_of_atoms": 0.007}], "energy_above_that_mixture_meV_per_atom": 83, "lower_form_from_the_search_of_magnetic_orders": {"space_group": "Cc", "cell": {"a": 7.043, "b": 11.035, "c": 8.702, "beta": 113.76}, "sites": [["Mg", "4a", 0, 0.1251, 0], ["Cr", "4a", 0.0249, 0.4953, 0.8021], ["Cr", "4a", 0.2786, 0.2541, 0.8011], ["P", "4a", 0.2366, 0.1249, 0.472], ["P", "4a", 0.3167, 0.3742, 0.1322], ["O", "4a", 0.0061, 0.133, 0.359], ["O", "4a", 0.0451, 0.138, 0.7524], ["O", "4a", 0.1024, 0.3785, 0.7053], ["O", "4a", 0.2096, 0.3868, 0.2536], ["O", "4a", 0.2345, 0.2622, 0.0181], ["O", "4a", 0.2634, 0.0104, 0.5822], ["O", "4a", 0.2845, 0.4861, 0.0173], ["O", "4a", 0.3179, 0.2398, 0.5817], ["O", "4a", 0.3596, 0.1171, 0.3624], ["O", "4a", 0.4378, 0.1228, 0.8717]]}}, "notes_on_the_results": {"notes": ["Another state ties with parallel spins, which are shown by convention.", "Through its 8 O, Mg shares edges with 4 Cr and 2 P, and corners with 4 P. Through its 6 O, Cr shares edges with 2 Mg, and corners with 2 Cr (Cr–O–Cr 135°) and 4 P. Through its 4 O, P shares an edge with 1 Mg, and corners with 2 Mg and 4 Cr.", "The search of magnetic orders also led to another form, with space group Fdd2 and 10.32 Å³ per atom, which is 4 meV per atom lower. That form is ferromagnetic, with moments of up to 1.94 μB within atomic spheres.", "That form is given in the lower symmetry that it has within 0.03 Å.", "Neighbours in that form: Mg has 6 O at 2.20 to 2.31 Å [distorted MgO₆ trigonal prism]. Cr1 and Cr2 have 6 O at 1.74 to 2.06 Å [CrO₆ octahedron, uneven bonds, angles 79 to 100°]. P1 and P2 have 4 O at 1.52 to 1.55 Å. O1 and O9 have 1 P at 1.52 to 1.53 Å and 1 Cr at 1.91 to 1.93 Å (P–O–Cr 140°). O2, O4, O5, O6, O7 and O8 have 1 P at 1.53 to 1.55 Å, 1 Cr at 1.99 to 2.06 Å and 1 Mg at 2.20 to 2.31 Å. O3 and O10 have 2 Cr at 1.74 to 1.81 Å (129 to 143° apart). The shortest Cr–Cr distance is 3.21 Å and Mg–Cr 3.40 Å.", "The other values and the later notes are of the crystal, and not of that form.", "Another structure of this formula, one from the Materials Project in space group P1, lies 47 meV per atom below the crystal. That structure has a formation energy of −2.420 eV per atom and 11.0 Å³ per atom, and is listed with 15 atoms in its primitive cell. On its own mesh of k-points, that structure's gap is 0.4 eV in r²SCAN+U (a full calculation may find another magnetic order, and a gap that differs by about 1 eV).", "The magnetic order is undecided, since the lowest states are too close to rank with confidence.", "Occupations of the d shells' natural orbitals, out of 1 for each spin, with U = 1 eV on Cr: Cr, majority 0.98, 0.81, 0.75, 0.40, 0.30 and minority 0.31, 0.25, 0.16, 0.15, 0.08.", "The electrons with a U may settle in several states, and this is the lowest that a search found in this cell.", "Its Fermi level lies about 1.2 eV below a gap of about 0.6 eV, with 4 holes between them for every 30 atoms.", "The crystal comes out as a metal with its U, which suits insulators: a U favours moments, and an order of charges or orbitals that would open a gap can be missed."]}, "run_times": {"relaxation_and_ground_state": ["The learned potential PET-OMat, first guess at the structure, which DFT may not use (30 atoms): 13 s on 4 vCPUs (AMD EPYC).", "r²SCAN+U single point, 12 runs (30 atoms, spin-polarised): from 24 s (3×3×3 k-mesh, light settings) to 54 s (32 k-points) on 4 vCPUs (Intel Xeon), summing to 7.8 min.", "r²SCAN+U single point, 28 runs: from 8 s (30 atoms, 5×5×5 k-mesh, light settings) to 5.7 min (60 atoms, 160 k-points, spin-polarised) on 16 vCPUs, summing to 23 min.", "r²SCAN+U search for the lowest filling of the orbitals, 2 runs (30 atoms, 12 k-points, spin-polarised, light settings): 35 to 46 s each on 4 vCPUs (Intel Xeon).", "r²SCAN+U search for the lowest filling of the orbitals (60 atoms, 4 k-points, spin-polarised, light settings): 23 s on 16 vCPUs (AMD EPYC).", "r²SCAN+U relaxation, 7 runs (spin-polarised): from 25 s (30 atoms, 135 k-points, 7 steps) to 4.1 min (60 atoms, 72 k-points, 14 steps) on 16 vCPUs (AMD EPYC), summing to 12 min.", "r²SCAN+U single point, 3 runs (spin-polarised, light settings): from 28 s (30 atoms, 84 k-points) to 2.5 min (60 atoms, 60 k-points) on 16 vCPUs, summing to 3.9 min.", "r²SCAN+U single point with band energies, 2 runs (30 atoms, 360 k-points, spin-polarised): 37 s (bands at 143 k-points) and 37 s (bands at 32 k-points) on 16 vCPUs (AMD EPYC).", "Together these used 11 vCPU-hours."]}}